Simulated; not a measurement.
{"formula": "Ca2ScWO6", "space_group": "C2/m", "property": "altermagnetism and spin splitting", "method": {"name": "r²SCAN+U (U = 3 eV on W)", "program": "dft", "known_error": "Its classing of a given order agreed with a second analysis for all 137 antiferromagnets in our tests, so it is as sure as the calculated order and structure."}, "notes": ["In the calculated order, spins are opposed in half of the W–W pairs at 5.55 Å and in all at 5.59 Å. The real crystal's pattern can be another.", "The values leave out spin–orbit coupling.", "The remaining notes are on the crystal's structure and ground state.", "The gap in r²SCAN+U may be too narrow, but a U on Mo or W can also open a gap in a crystal that is really a metal.", "The magnetic orders were compared without spin–orbit coupling, which is strong on W, and can change which is lowest.", "r²SCAN+U can choose the wrong magnetic order, or give one to a crystal that really has none.", "A U can give moments to a compound with one d electron that really has none, as it does the metal SrVO₃, and VO₂, whose ions really pair."], "caution": "The crystal's structure or ground state is in some doubt; see the notes after the results.", "values": {"is_altermagnet": false, "largest_spin_moment_within_a_sphere_μB": 0.42}, "structure": {"cell": {"a": 9.564, "b": 5.631, "c": 5.593, "beta": 125.75}, "sites": [["Ca", "4i", 0.2492, 0, 0.7742], ["Sc", "2a", 0, 0, 0], ["W", "2d", 0, 0.5, 0.5], ["O", "4i", 0.2645, 0, 0.3686], ["O", "8j", 0.059, 0.254, 0.805]], "relaxed_in": "r²SCAN+U (U = 3 eV on W)", "starting_structure": "a calculated one from the Alexandria database"}, "ground_state": {"method": "r²SCAN+U", "program": "dft", "energy_above_hull_meV_per_atom": 34, "magnetic_order": "antiferromagnetic"}, "notes_on_the_results": {"notes": ["It isn't an altermagnet, since a translation takes one spin's atoms to the other's, which makes the two spins' bands the same at every k-point. None of the orders that were searched is one.", "The remaining notes are on the crystal's structure and ground state.", "The lowest calculated mixture of competing phases rests on the fitted energy of W, with which that metal's compounds are usually off by 0.1 eV for each of its atoms, and seldom by over 0.3. Alloys and other metal-rich compounds of W are left out in r²SCAN+U, and one of them might lower the mixture."]}}